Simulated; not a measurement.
{"formula": "BaSr2Pd", "space_group": "Cmcm", "property": "one free layer's structure and bands, and the energy to peel it off the crystal", "method": {"name": "r²SCAN+rVV10", "program": "dft", "known_error": "Layers with moments or a Hubbard U are all but untested against measurement, and in our tests of r²SCAN+rVV10 on others its exfoliation energies lay within the wide scatter of measurements for three crystals and 35% under the one measurement for a fourth, and of gapless layers only graphene has been compared, whose work function it put 0.3 eV too low."}, "notes": ["The layer's values leave out spin–orbit coupling.", "r²SCAN can give a metal moments that the real one lacks, so the layer's may be false, and so may the bands that it has with them.", "The layer was relaxed with about 14 Å of vacuum between its images, keeping its symmetry, and wasn't tested for distortions or unstable vibrations. Its cell is converged to about 0.3% by its stress, with any steps made between relaxations in fixed cells.", "The space group and the ground state are the bulk crystal's, as are the sizes of the errors in the later notes, though their warnings about the method hold for the layer too."], "caution": "Some of these results are doubtful; see the notes after them.", "values": {"exfoliation_energy_meV_per_Å2": 48.2, "exfoliation_energy_meV_per_atom": 274, "layer_band_gap_eV": 0.0, "layer_states_at_fermi_level_per_eV_per_atom": 0.55, "layer_work_function_eV": 2.62, "layer_magnetic_order": "ferromagnetic", "layer_net_moment_μB_per_formula_unit": 0.54, "layer_thickness_between_outermost_nuclei_Å": 4.6, "layer_strain_when_freed_percent": {"least": -2.1, "greatest": 3.4}, "layer_spacing_in_the_crystal_Å": 7.16, "shortest_contact_between_layers_Å": 4.43}, "structure": {"free_layer": {"layer_group_in_its_standard_setting": "pmmn", "cell": {"a": 4.233, "b": 10.897, "gamma": 90.0}, "columns": ["element", "x", "y", "height_Å"], "atoms": [["Ba", 0.75, 0.25, -2.299], ["Ba", 0.25, 0.75, 2.299], ["Sr", 0.25, 0.5774, -1.403], ["Sr", 0.25, 0.9226, -1.403], ["Sr", 0.75, 0.0774, 1.403], ["Sr", 0.75, 0.4226, 1.403], ["Pd", 0.25, 0.25, -0.058], ["Pd", 0.75, 0.75, 0.058]], "relaxed_in": "r²SCAN+rVV10"}, "bulk_crystal": {"cell": {"a": 4.322, "b": 14.316, "c": 10.543}, "sites": [["Ba", "4c", 0, 0.0867, 0.25], ["Sr", "8f", 0, 0.3501, 0.0729], ["Pd", "4c", 0, 0.7458, 0.25]], "relaxed_in": "r²SCAN+rVV10", "starting_structure": "a calculated one from the Alexandria database"}}, "ground_state": {"method": "r²SCAN+rVV10", "program": "dft", "energy_above_hull_meV_per_atom": 22, "magnetic_order": "none"}, "notes_on_the_results": {"notes": ["Those differ slightly, which adds to the error of any difference between the runs, and can by itself fail a check.", "Unlike the crystal, the free layer has moments, from a start with parallel spins, which alone was tried.", "The shortest contact between the crystal's layers is Ba–Sr, which may be partly a chemical bond, unlike those in the van der Waals crystals of our tests."]}, "run_times": {"this_property": ["r²SCAN+rVV10 single point, 6 runs (8 atoms, 780 k-points): 19 to 49 s each on 16 vCPUs (AMD EPYC), summing to 3.4 min.", "r²SCAN+rVV10 single point (8 atoms, 78 k-points, cell with vacuum): 76 s on 4 vCPUs (AMD EPYC).", "r²SCAN+rVV10 single point, 4 runs (8 atoms, spin-polarised, cell with vacuum): from 90 s to 3.1 min (both of those: 65 k-points) on 16 vCPUs (AMD EPYC), summing to 8.5 min.", "r²SCAN+rVV10 relaxation in a fixed cell, 9 runs (8 atoms, 78 k-points, spin-polarised, cell with vacuum): from 2.5 min (3 steps) to 7.0 min (4 steps) on 16 vCPUs (AMD EPYC), summing to 38 min.", "r²SCAN+rVV10 single point with band energies, 2 runs (8 atoms, 65 k-points, bands at 84 k-points, spin-polarised, cell with vacuum): 1.9 to 3.0 min each on 16 vCPUs (AMD EPYC).", "Together these used 15 vCPU-hours."]}}